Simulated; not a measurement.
{"formula": "NaLiMnTe2", "space_group": "P3m1", "property": "orbital make-up of the electronic states", "method": {"name": "r²SCAN+rVV10, with Löwdin's projections of the states", "program": "our DFT code", "known_error": "In our tests on 61 crystals, our DFT code and VASP agreed within 0.05 eV on a centre and 1 point on a share nine times in ten, but another choice of orbitals often changes a share by 10 to 60% of itself, and typically moves a centre by 0.1 eV, or by 0.3 for an early metal's d and 0.7 for a metal's p."}, "notes": ["Our DFT code projects the states on free atoms' orbitals, made orthogonal by Löwdin's method, and our own script averages over energy, so counts and shares are approximate.", "A shell's centre is the mean energy of the middle 80% of its filled states, over all its element's atoms, and its marks are the means around their 10% and 90% points. Its count includes its share of the bonds, so a formally empty shell has one too.", "Energies are from the valence-band top, and states are counted down to −12 eV, or −17 for Te 5s and Te 5p. A shell may have gaps between its marks, so its centre is a mean and needn't be a level. Weight in a distant band can pull a mark far out, and the centre too.", "The shares of the highest filled and the lowest empty state are means over any states that are degenerate with them. Those within 0.3 eV can differ, since a flatter band nearby can outweigh that state.", "The rest of the states lies in shells that aren't named, such as most elements' outer s, or in no orbital, as between the atoms. Most metals' empty p shells aren't projected on, so their neighbours' counts and shares take in part of that weight.", "These states are calculated without spin–orbit coupling, which would split Te 5p.", "The remaining notes are on the crystal's structure and ground state.", "A non-collinear magnetic order, of which none was calculated, may be lower.", "Without a U, the gap in r²SCAN+rVV10 of a compound with moments on an open d shell can be several times too narrow.", "With spin–orbit coupling a gap in r²SCAN+rVV10 is usually too narrow, so it needn't be nearer the real one than the gap without.", "r²SCAN+rVV10 can choose the wrong magnetic order, or give one to a crystal that really has none."], "values": {"filled_shells": {"Mn 3d": {"electrons_per_atom": 5.4, "centre_eV": -3.07, "lower_mark_eV": -3.8, "upper_mark_eV": -1.2}, "Te 5s": {"electrons_per_atom": 1.8, "centre_eV": -10.41, "lower_mark_eV": -11.0, "upper_mark_eV": -9.1}, "Te 5p": {"electrons_per_atom": 5.2, "centre_eV": -1.88, "lower_mark_eV": -3.7, "upper_mark_eV": -0.6}}, "shares_within_0.3_eV_of_the_valence_band_top_percent": {"Te 5p": 85, "Mn 3d": 13, "the rest": 2}, "shares_within_0.3_eV_of_the_conduction_band_bottom_percent": {"Mn 3d": 76, "Te 5p": 3, "the rest": 21}, "shares_of_the_highest_filled_state_percent": {"Te 5p": 86, "Mn 3d": 13, "the rest": 1}, "shares_of_the_lowest_empty_state_percent": {"Mn 3d": 60, "Te 5p": 5, "the rest": 35}}, "structure": {"cell": {"a": 4.523, "c": 7.513}, "sites": [["Na", "1a", 0, 0, 0], ["Li", "1b", "1/3", "2/3", 0.3365], ["Mn", "1c", "2/3", "1/3", 0.5923], ["Te", "1b", "1/3", "2/3", 0.7204], ["Te", "1c", "2/3", "1/3", 0.2347]], "relaxed_in": "r²SCAN+rVV10", "starting_structure": "a calculated one, made by putting other elements into a structure from the Materials Project or the Crystallography Open Database and relaxing it with the learned potential PET-OMat"}, "ground_state": {"method": "r²SCAN+rVV10", "program": "our DFT code", "energy_above_hull_meV_per_atom": 0, "magnetic_order": "antiferromagnetic"}, "run_times": {"this_property": ["Our DFT code, r²SCAN+rVV10 single point with density of states (10 atoms, 96 k-points, 672-point k-mesh for the density of states, spin-polarised): 2.0 min on 16 vCPUs (Intel Xeon)."]}}